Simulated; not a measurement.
{"formula": "KPbRhO4", "space_group": "Imma", "property": "band gap", "method": {"name": "HSE06, without phonons or spin–orbit coupling, but for the values that name the coupling", "program": "dft", "known_error": "In our tests on 13 compounds of Ru, Rh or Os without moments, to which it gave under 2.3 eV, HSE06's gap was always wider than the measured one, by 0.35 eV on average."}, "notes": ["The change that spin–orbit coupling makes to the gap is from HSE06 made self-consistent with it.", "Coordinates of k are in the reciprocal axes of the conventional cell."], "values": {"band_gap_eV": 1.56, "gap_type": "indirect", "valence_top_at": "zone-boundary point k = (0, 0.5, 0.5)", "conduction_bottom_at": "zone-boundary point k = (0, 0, 1)", "least_direct_gap_eV": 1.6, "least_direct_gap_at": "zone-boundary point k = (0, 0, 1)", "band_gap_with_spin_orbit_eV": 1.57, "gap_type_with_spin_orbit": "direct, or nearly so", "least_direct_gap_with_spin_orbit_eV": 1.57}, "structure": {"cell": {"a": 6.336, "b": 7.032, "c": 9.441}, "sites": [["K", "4e", 0, 0.25, 0.6455], ["Pb", "4a", 0, 0, 0], ["Rh", "4c", 0.25, 0.25, 0.25], ["O", "8h", 0, 0.0678, 0.2381], ["O", "8i", 0.2301, 0.25, 0.0373]], "relaxed_in": "r²SCAN", "starting_structure": "a calculated one from the Alexandria database"}, "ground_state": {"method": "r²SCAN", "program": "dft", "energy_above_hull_meV_per_atom": 70, "band_gap_eV": 0.75, "band_gap_with_spin_orbit_eV": 0.74, "magnetic_order": "none"}, "run_times": {"this_property": ["HSE06 single point with band energies, 2 runs (14 atoms): 16 s (3×3×3 k-mesh, bands at 2 k-points) and 25 s (75 k-points, bands at 6 k-points) on 16 vCPUs (Intel Xeon).", "HSE06+SOC single point with band energies (14 atoms, 3×3×3 k-mesh, bands at 2 k-points): 78 s on 16 vCPUs (Intel Xeon).", "Together these used 32 vCPU-minutes."]}}